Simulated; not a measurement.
{"formula": "LaRhF6", "space_group": "R-3", "property": "surface energy and band edges", "of": {"face": "(0 1 -1 2)", "termination": "F, with 2 F at 1.14 Å beneath it as cut"}, "method": {"name": "r²SCAN on a slab, with HSE06 for the band edges that are marked so", "program": "dft", "known_error": "In our tests on ten faces, ionisation energies were on average 0.4 eV off in HSE06 and 0.8 in r²SCAN, and up to 1.1 and 1.7 too low (MgO), and seven faces' affinities 0.3 and 0.4 eV off on average, and up to 0.9 and 1.2; the surface energy is untested."}, "notes": ["The cut breaks 6.4 La–F (2.35 Å) bonds per nm², for the two new faces together.", "The slab is bare and stoichiometric. A learned potential (PET-OMat) chose its cut and starting positions, from which r²SCAN relaxed it, with its middle held. A reconstruction may have been missed.", "The remaining notes are on the crystal's structure and ground state.", "In our tests on compounds of Rh, Ir, Pd, Pt or Au with oxygen or a halogen, the gap in r²SCAN was typically 30 to 50% narrower than HSE06's, which may itself be too wide."], "caution": "Some of these results are doubtful; see the notes after them.", "values": {"surface_energy_J_per_m2": 0.54, "ionisation_energy_eV": 6.47, "electron_affinity_eV": 3.85, "ionisation_energy_hse06_eV": 7.72, "electron_affinity_hse06_eV": 3.22, "gap_at_face_eV": 2.62, "tensile_surface_stress_averaged_over_directions_N_per_m": 1.4, "outer_atoms_move_out_from_slab_middle_A": {"F": -0.53}}, "structure": {"cell": {"a": 5.312, "c": 15.216}, "sites": [["La", "3a", 0, 0, 0], ["Rh", "3b", 0, 0, 0.5], ["F", "18f", 0.0406, 0.3617, 0.2439]], "relaxed_in": "r²SCAN", "starting_structure": "a calculated one, made by putting other elements into a structure from the Materials Project or the Crystallography Open Database and relaxing it with the learned potential PET-OMat", "slab": {"atoms": 40, "thickness_A": 19.7, "surface_cell": {"a": 5.31, "b": 5.93, "gamma": 90.0}}}, "ground_state": {"method": "r²SCAN", "program": "dft", "energy_above_hull_meV_per_atom": 91, "magnetic_order": "none"}, "notes_on_the_results": {"notes": ["Relaxing moves F atoms by up to 1.1 Å, so the values are of a face that has rearranged, and may no longer end as it was cut."]}, "run_times": {"this_property": ["The learned potential PET-OMat, first guess at the structure, which DFT may not use (8 atoms): 12 s on 4 vCPUs (AMD EPYC).", "The learned potential PET-OMat, screening and relaxations of candidate slabs, 3 runs (at most 128 atoms): from 2.0 min (1 face) to 12 min (14 faces) on 16 vCPUs, summing to 16 min.", "r²SCAN relaxation in a fixed cell (24 atoms, 12 k-points, cell with vacuum, 10 steps): 45 s on 4 vCPUs (Intel Xeon 6975P-C).", "r²SCAN relaxation in a fixed cell, 5 runs (cell with vacuum): from 28 s (48 atoms, 8 k-points, 8 steps) to 2.2 min (48 atoms, 8 k-points, 19 steps) on 16 vCPUs, summing to 6.3 min.", "r²SCAN single point, 5 runs: from 6 s (8 atoms, 112 k-points) to 25 s (24 atoms, 16 k-points, cell with vacuum) on 4 vCPUs, summing to 59 s.", "r²SCAN single point, 6 runs: from 10 s (16 atoms, 168 k-points) to 48 s (64 atoms, 24 k-points, cell with vacuum) on 16 vCPUs, summing to 2.2 min.", "r²SCAN single point with band energies, 2 runs (cell with vacuum): 41 s (40 atoms, 16 k-points, bands at 38 k-points) and 82 s (64 atoms, 24 k-points, bands at 22 k-points) on 16 vCPUs.", "r²SCAN single point with band energies, 2 runs (8 atoms, bands at 1 k-point): 3 s (81 k-points) and 3 s (4×4×4 k-mesh) on 4 vCPUs (AMD EPYC).", "HSE06 single point with band energies (8 atoms, 81 k-points, bands at 5 k-points): 13 s on 16 vCPUs (AMD EPYC).", "HSE06 single point (24 atoms, 9 k-points, cell with vacuum): 19 s on 16 vCPUs (AMD EPYC).", "Together these used 7.4 vCPU-hours.", "These runs were for 4 cuts of its faces together."]}}